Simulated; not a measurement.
{"formula": "Mg3NiAl3Si2", "space_group": "P-62m", "property": "electric field gradients and quadrupole couplings", "method": {"name": "r²SCAN", "program": "our DFT code", "known_error": "In our tests on 74 crystals, 83 quadrupole couplings of various elements lay typically 10% from the measured ones, and within 25% four times in five, though small ones can be far off."}, "notes": ["The gradients are for atoms at rest. Vzz is the tensor's principal value of largest size. A coupling is the size of eQVzz/h, for the isotope's tabulated quadrupole moment Q (Stone, IAEA, INDC(NDS)-0833, 2021).", "The gradient at Ni is less sure than the known error says. In our repeats of gradients over 0.3 × 10²¹ V/m² that passed our other checks, our DFT code's and VASP's sizes differed by over a quarter at 17 of 48 sites of Ni and 12 of 44 of Ir, against 4% of all others."], "caution": "Some of these results are doubtful; see the notes after them.", "structure": {"cell": {"a": 6.639, "c": 3.872}, "sites": [["Mg", "3f", 0.3976, 0, 0], ["Ni", "1a", 0, 0, 0], ["Al", "3g", 0.7599, 0, 0.5], ["Si", "2d", "1/3", "2/3", 0.5]], "relaxed_in": "r²SCAN", "starting_structure": "a calculated one from the Alexandria database"}, "values": {"sites": {"Mg": {"Vzz_1e21_V_per_m2": -0.59, "asymmetry": 0.12, "isotope": "25Mg", "quadrupole_coupling_size_MHz": 2.86, "highest_NQR_line_MHz": 0.854}, "Ni": {"Vzz_1e21_V_per_m2": 3.88, "asymmetry": 0.0, "isotope": "61Ni", "quadrupole_coupling_size_MHz": 15.2, "highest_NQR_line_MHz": 7.6}, "Al": {"Vzz_1e21_V_per_m2": 0.91, "asymmetry": 0.75, "Vzz_axis": "at right angles to c", "isotope": "27Al", "quadrupole_coupling_size_MHz": 3.22, "highest_NQR_line_MHz": 0.888}, "Si": {"Vzz_1e21_V_per_m2": -0.47, "asymmetry": 0.0}}}, "ground_state": {"method": "r²SCAN", "program": "our DFT code", "energy_above_hull_meV_per_atom": 51, "magnetic_order": "none"}, "notes_on_the_results": {"notes": ["By Löwdin's projections, Al's p orbital along the axis of Vzz holds 0.80 electrons, and the two across it 0.90 each on average. These counts move charge from anions to cations, so they compare only between sites with like neighbours, and to about 0.03 electron. In our tests an imbalance of under 0.2 electron followed the gradient poorly.", "At Mg, Ni and Si, a coarser mesh of k-points may change the gradient by up to a quarter, or by 0.04 × 10²¹ V/m² where it is small."]}, "run_times": {"this_property": ["Our DFT code, r²SCAN single point with electric field gradients (9 atoms, 3,087 k-points): 14 s on 16 vCPUs (AMD EPYC).", "Our DFT code, r²SCAN single point with electric field gradients (9 atoms, 1,700 k-points): 23 s on 4 vCPUs (AMD EPYC).", "Our DFT code, r²SCAN single point (9 atoms, 832 k-points): 18 s on 4 vCPUs (AMD EPYC).", "Together these used 6.5 vCPU-minutes."]}}